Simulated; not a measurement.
{"formula": "SrCo2SbN", "space_group": "Cmcm", "property": "magnetic moments under pressure", "method": {"name": "r²SCAN, from cells of slightly less and more volume with the shape and atoms relaxed, at 0 K", "program": "dft", "known_error": "In our tests of r²SCAN on three strongly magnetic metals, the net moment's fall with pressure was within 12% of the measured one in two of them, but three times too small in YFe₂, and in 29 crystals whose d ln m/d ln V was 1 or more, another meta-GGA found no magnetic order in half, and typically differed by a factor of two in the rest."}, "notes": ["The values leave out spin–orbit coupling.", "The remaining notes are on the crystal's structure and ground state.", "r²SCAN can give a metal moments that are too large, or that the real one lacks, and can choose the wrong order.", "r²SCAN puts the magnetic metals Cr, Fe and Co too low in energy beside many of their compounds, so this crystal's energy above the hull may be too high."], "caution": "The crystal's structure or ground state is in some doubt; see the notes after the results.", "structure": {"cell": {"a": 4.136, "b": 11.757, "c": 6.935}, "sites": [["Sr", "4c", 0, 0.4482, 0.25], ["Co", "8f", 0, 0.1424, 0.0653], ["Sb", "4c", 0, 0.7277, 0.25], ["N", "4a", 0, 0, 0]], "relaxed_in": "r²SCAN", "starting_structure": "a calculated one from the Alexandria database"}, "values": {"log_moment_slope_with_log_volume": 2.42, "hydrostatic_bulk_modulus_GPa": 62.1}, "ground_state": {"method": "r²SCAN", "program": "dft", "energy_above_hull_meV_per_atom": 66, "magnetic_order": "antiferromagnetic"}, "notes_on_the_results": {"notes": ["With 2% less and more volume (steps of 0.02 in ln V), and the shape and atoms relaxed, in the same magnetic order, the pressure changes by +1.27 and −1.22 GPa, which is a bulk modulus of 62.1 GPa. Each 1% of volume changes a by 0.42%, b by 0.41% and c by 0.17%.", "The integral of the spin density's size, which is 0.67 μB per atom, changes by −5.52% when squeezed and by +4.18% when stretched, so d ln m/d ln V is 2.42.", "The remaining notes are on the crystal's structure and ground state.", "In its magnetic order, a distortion strains the crystal by up to 0.4% and shifts atoms by up to 0.03 Å, which is averaged out in the structure that is given."]}, "run_times": {"this_property": ["r²SCAN relaxation in a fixed cell, 9 runs (20 atoms, 280 k-points, spin-polarised): from 64 s (4 steps) to 5.9 min (6 steps) on 16 vCPUs, summing to 22 min."]}}